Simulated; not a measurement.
{"formula": "Sr2FeO3Cl", "space_group": "P4/nmm", "property": "altermagnetism and spin splitting", "method": {"name": "r²SCAN+U (U = 2.5 eV on Fe)", "program": "dft", "known_error": "Its classing of a given order agreed with a second analysis for all 137 antiferromagnets in our tests, so it is as sure as the calculated order and structure."}, "notes": ["In the calculated order, spins are opposed in all of the Fe–Fe pairs at 3.93 Å and in none at 5.56 Å. The real crystal's pattern can be another.", "The remaining notes are on the crystal's structure and ground state.", "In our tests on oxides, the gap in r²SCAN with a U missed measured ones by 0.5 eV on average, and was about as often too wide as too narrow.", "r²SCAN+U can choose the wrong magnetic order, or give one to a crystal that really has none."], "values": {"is_altermagnet": false, "largest_spin_moment_within_a_sphere_μB": 3.77}, "measured": ["Measured: ordered moment 3.929 μB (for Fe, 4 K, neutron powder diffraction)."], "structure": {"origin_choice": 2, "cell": {"a": 3.931, "c": 14.375}, "sites": [["Sr", "2c", 0.25, 0.25, 0.0958], ["Sr", "2c", 0.25, 0.25, 0.343], ["Fe", "2c", 0.25, 0.25, 0.7937], ["O", "2c", 0.25, 0.25, 0.9256], ["O", "4f", 0.75, 0.25, 0.2297], ["Cl", "2c", 0.25, 0.25, 0.5764]], "relaxed_in": "r²SCAN+U (U = 2.5 eV on Fe)", "starting_structure": "a measured one from the Crystallography Open Database"}, "ground_state": {"method": "r²SCAN+U", "program": "dft", "energy_above_hull_meV_per_atom": 0, "magnetic_order": "antiferromagnetic"}, "notes_on_the_results": {"notes": ["It isn't an altermagnet, since a translation takes one spin's atoms to the other's, which makes the two spins' bands the same at every k-point. None of the orders that were searched is one."]}}